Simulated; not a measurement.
{"formula": "C22H30CoN12O8", "space_group": "P-1", "property": "relaxed structure and formation energy", "method": {"name": "r²SCAN+rVV10", "program": "dft", "known_error": "On molecular and organic crystals with hydrogen in our tests, none with a Hubbard U, it put 14 formation energies 0.1 eV per atom below their measured enthalpies, and made volumes 5% too small, on average. Its competing phases and elements may have used any of our builds. Put on one zero, their energies agreed within 0.13 meV per atom in nine of ten, but about one magnetic run in fifty ended in another state."}, "notes": ["The hull is built from a list of measured and predicted phases of these elements, in the same method. Most of those were relaxed by a learned potential and then loosely by DFT, which in a few left the potential's cell as it was.", "In our tests the cohesive energies of 22 transition metals missed by 0.4 eV per atom on average, and a compound carries its elements' errors in proportion.", "The formation energy leaves out zero-point energy, which matters with so much hydrogen.", "The cohesive energy is relative to free atoms, and not to free molecules.", "An organic compound can lie far above the hull and still keep, since its bonds change only over high barriers.", "The groups are judged by their atoms' distances, and leave out bonds to metals.", "A label such as C1 counts that element's sites, in the structure's order.", "The formation energy is relative to ferromagnetic fcc Co (lower in r²SCAN+rVV10 than its usual form), graphite, O₂ molecules, N₂ molecules and H₂ molecules.", "Our list of phases has no other structure of this formula, so none was compared.", "Without a U, the gap in r²SCAN+rVV10 of a compound with moments on an open d shell can be several times too narrow.", "r²SCAN+rVV10 can choose the wrong magnetic order, or give one to a crystal that really has none."], "caution": "Some of these results are doubtful; see the notes after them.", "values": {"formation_energy_eV_per_atom": -0.294, "energy_above_hull_meV_per_atom": 190, "cohesive_energy_eV_per_atom": 4.75, "band_gap_eV": 1.74, "gap_is_direct": true, "least_direct_gap_eV": 1.74, "density_g_per_cm3": 1.67, "volume_Å3_per_atom": 8.87, "magnetic_order": "ferromagnetic", "kind_of_order_is_decided_in_this_method": false, "net_moment_μB_per_formula_unit": 3.0, "covalent_groups_of_non_metals_per_formula_unit": {"C6H6N5O2": 2, "C5H5N": 2, "H2O": 4}, "dimensions_of_bonding": 0, "is_polar": false, "nearest_neighbours_Å": {"O–H": 0.98, "C–H": 1.08, "C–O": 1.22, "N–N": 1.31, "C–N": 1.33, "Co–O": 2.07}, "neighbours": {"Co": "4 O (2 at 2.07 and 2 at 2.13 Å) and 2 N at 2.12 Å [CoO₄N₂ octahedron]", "C1 and C6": "3 H at 1.09 Å and 1 N at 1.46 Å", "C2 and C5": "1 H at 1.08 Å, 1 N at 1.34 Å and 1 C at 1.38 to 1.39 Å (N–C–C 123°)", "C3": "1 O at 1.23 Å, 1 N at 1.40 Å and 1 C at 1.43 Å", "C4, C7 and C10": "1 H at 1.08 Å and 2 C at 1.38 to 1.39 Å (C–C–C 119°)", "C8": "1 N at 1.35 Å and 2 C at 1.38 and 1.43 Å", "C9": "1 O at 1.22 Å and 2 N at 1.38 and 1.41 Å", "C11": "2 N at 1.33 and 1.36 Å and 1 C at 1.38 Å", "O1 and O3": "2 H at 0.98 to 0.99 Å (105 to 106° apart) and 1 Co at 2.07 to 2.13 Å", "O2 and O4": "1 C at 1.22 to 1.23 Å", "N1": "2 C at 1.34 Å (118° apart) and 1 Co at 2.12 Å", "N2 and N6": "3 C at 1.36 to 1.46 Å", "N3 and N4": "1 C at 1.33 to 1.35 Å and 1 N at 1.31 to 1.35 Å (C–N–N 105 to 107°)", "N5": "2 N at 1.31 and 1.35 Å (112° apart)", "H1": "1 O at 0.98 Å, facing 1 O at 1.82 Å (O–H···O 166°)", "H2, H3, H4, H5, H7, H8, H11, H12, H13, H14 and H15": "1 C at 1.08 to 1.09 Å", "H6 and H9": "1 O at 0.99 Å, facing 1 N at 1.75 to 1.76 Å (O–H···N 169 to 172°)", "H10": "1 O at 0.99 Å, facing 1 N at 1.73 Å (O–H···N 169°)"}, "lowest_mixture_of_other_formulas": [{"formula": "NH4CH2O2N", "space_group": "Ibam", "share_of_atoms": 0.603, "formation_energy_eV_per_atom": -0.731, "structure_is_from": "the Materials Project"}, {"formula": "C", "share_of_atoms": 0.226}, {"formula": "C3H6N6", "space_group": "P2_1/c", "share_of_atoms": 0.103, "formation_energy_eV_per_atom": -0.23}, {"formula": "NH3", "space_group": "P2_13", "share_of_atoms": 0.055, "formation_energy_eV_per_atom": -0.365, "structure_is_from": "the Materials Project"}, {"formula": "Co", "share_of_atoms": 0.014}], "energy_above_that_mixture_meV_per_atom": 190}, "structure": {"cell": {"a": 8.326, "b": 8.747, "c": 9.669, "alpha": 84.87, "beta": 86.27, "gamma": 67.52}, "sites": [["Co", "1a", 0, 0, 0], ["C", "2i", 0.0589, 0.3556, 0.6326], ["C", "2i", 0.1361, 0.6352, 0.9542], ["C", "2i", 0.1929, 0.1969, 0.4295], ["C", "2i", 0.2267, 0.4657, 0.9748], ["C", "2i", 0.2795, 0.6877, 0.1285], ["C", "2i", 0.3346, 0.7335, 0.4903], ["C", "2i", 0.3489, 0.4068, 0.0775], ["C", "2i", 0.3519, 0.127, 0.3513], ["C", "2i", 0.3576, 0.3138, 0.5689], ["C", "2i", 0.376, 0.52, 0.1556], ["C", "2i", 0.5004, 0.8476, 0.6186], ["O", "2i", 0.0294, 0.9933, 0.7798], ["O", "2i", 0.0545, 0.1829, 0.4094], ["O", "2i", 0.2107, 0.0694, 0.0091], ["O", "2i", 0.3548, 0.3947, 0.666], ["N", "2i", 0.1605, 0.7453, 0.0299], ["N", "2i", 0.2081, 0.2875, 0.5368], ["N", "2i", 0.3714, 0.9284, 0.7061], ["N", "2i", 0.3946, 0.0285, 0.2434], ["N", "2i", 0.4406, 1.0026, 0.7889], ["N", "2i", 0.4958, 0.7537, 0.5152], ["H", "2i", 0.0175, 0.0651, 0.2781], ["H", "2i", 0.0546, 0.6466, 0.415], ["H", "2i", 0.0427, 0.4813, 0.6523], ["H", "2i", 0.0396, 0.6861, 0.8751], ["H", "2i", 0.0801, 0.2791, 0.7304], ["H", "2i", 0.1521, 0.9639, 0.7464], ["H", "2i", 0.2041, 0.3822, 0.9098], ["H", "2i", 0.2397, 0.8485, 0.4443], ["H", "2i", 0.2745, 0.0424, 0.0964], ["H", "2i", 0.2992, 0.0552, 0.9323], ["H", "2i", 0.2982, 0.78, 0.1862], ["H", "2i", 0.2811, 0.6992, 0.5884], ["H", "2i", 0.3645, 0.6354, 0.4201], ["H", "2i", 0.4249, 0.2753, 0.0932], ["H", "2i", 0.4746, 0.4818, 0.233]], "relaxed_in": "r²SCAN+rVV10", "before_relaxation": {"source": "a measured one from the Crystallography Open Database", "space_group": "P-1", "cell": {"a": 8.433, "b": 9.067, "c": 10.243, "alpha": 89.03, "beta": 88.77, "gamma": 63.92}, "sites": [["Co", "1a", 0, 0, 0], ["C", "2i", 0.0669, 0.3399, 0.6256], ["C", "2i", 0.1422, 0.6283, 0.9542], ["C", "2i", 0.2045, 0.1889, 0.4257], ["C", "2i", 0.2347, 0.4629, 0.9734], ["C", "2i", 0.2768, 0.6828, 0.1253], ["C", "2i", 0.3346, 0.7381, 0.4881], ["C", "2i", 0.3527, 0.4063, 0.0743], ["C", "2i", 0.3623, 0.124, 0.3476], ["C", "2i", 0.3623, 0.3051, 0.565], ["C", "2i", 0.3742, 0.5185, 0.1513], ["C", "2i", 0.4935, 0.8507, 0.6215], ["O", "2i", 0.0318, 0.9744, 0.7934], ["O", "2i", 0.0697, 0.1739, 0.4059], ["O", "2i", 0.2187, 0.0471, 0.0143], ["O", "2i", 0.356, 0.3868, 0.6592], ["N", "2i", 0.1597, 0.7399, 0.0288], ["N", "2i", 0.2173, 0.2751, 0.5333], ["N", "2i", 0.3652, 0.9248, 0.7088], ["N", "2i", 0.4048, 0.0324, 0.2376], ["N", "2i", 0.4324, 0.9957, 0.7945], ["N", "2i", 0.4917, 0.7607, 0.5159], ["H", "2i", 0.014, 0.068, 0.2554], ["H", "2i", 0.0376, 0.6506, 0.4169], ["H", "2i", 0.0494, 0.4461, 0.6549], ["H", "2i", 0.0632, 0.6654, 0.8856], ["H", "2i", 0.0907, 0.2666, 0.6991], ["H", "2i", 0.1293, 0.958, 0.7593], ["H", "2i", 0.2178, 0.3899, 0.9193], ["H", "2i", 0.2392, 0.8415, 0.4647], ["H", "2i", 0.281, 0.027, 0.0805], ["H", "2i", 0.292, 0.036, 0.9547], ["H", "2i", 0.2925, 0.7584, 0.1772], ["H", "2i", 0.3013, 0.6943, 0.5642], ["H", "2i", 0.3606, 0.6627, 0.4171], ["H", "2i", 0.4164, 0.2942, 0.0896], ["H", "2i", 0.4533, 0.4839, 0.2198]]}}, "measured": ["Measured at 298 K: a = 8.433 Å, b = 9.067 Å, c = 10.243 Å, α = 89.03°, β = 88.77° and γ = 63.92° (Polyhedron, 2009; COD 1500032). The relaxed volume is 7.9% smaller. In the measured cell, the relaxed fractional coordinates put every atom but H within 0.22 Å of its measured place, and every H within 0.34 Å. A measured place of H is often rough, above all where it was found with X-rays, which hardly see H and put it too near the atom that it is bonded to."], "notes_on_the_results": {"notes": ["DFT reaches this structure both by itself and after a learned potential has taken the relaxation's first steps. No distortion of lower symmetry was looked for, except any that an order of spins or orbitals brings, so the crystal may be unstable against one.", "Its volume ends 8% smaller than in the measured structure from which it began. The calculation leaves out thermal and zero-point expansion.", "The strongest bonds, judged by their lengths, form separate CoC₁₀O₄N₂H₁₈ and C₆H₆O₂N₅ groups, and the shortest contact between those is N–H at 1.73 Å. Between atoms other than H it is O–N at 2.72 Å.", "The magnetic order is undecided, since the lowest states are too close to rank with confidence. The spins lie 8.3 Å or more apart and hardly couple, so they would be paramagnetic at all but the lowest temperatures.", "The band gap is direct, at Γ. Both edges of the gap belong to the minority spin. The conduction bands are as low at the zone-boundary point k = (0, 0, 0.5), to within 0.01 eV. Here k is in the reciprocal axes of the conventional cell."]}, "run_times": {"relaxation_and_ground_state": ["The learned potential PET-OMat, first guess at the structure, which DFT may not use (73 atoms): 50 s on 4 vCPUs (AMD EPYC).", "r²SCAN+rVV10 single point, 25 runs: from 12 s (73 atoms, 3×3×3 k-mesh, light settings) to 1.7 min (146 atoms, 40 k-points, spin-polarised, light settings) on 16 vCPUs, summing to 13 min.", "r²SCAN+rVV10 relaxation, 11 runs (spin-polarised): from 13 s (73 atoms, 12 k-points, 2 steps) to 5.5 min (146 atoms, 8 k-points, 18 steps) on 16 vCPUs, summing to 16 min.", "r²SCAN+rVV10 single point with band energies, 2 runs (73 atoms, 64 k-points, spin-polarised): 53 s (bands at 30 k-points) and 69 s (bands at 94 k-points) on 16 vCPUs (AMD EPYC).", "Together these used 8.2 vCPU-hours."]}}